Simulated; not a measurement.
{"material": "amorphous In₇₆Ga₁₈Zn₆ oxide", "nominal_atomic_percent": {"Ga": 7.29, "In": 30.77, "O": 59.51, "Zn": 2.43}, "how_its_cells_were_made": "The learned potential PET-MAD-S 1.6 cooled 6 melts of about 100 atoms (starting temperature 3000 to 3800 K) at 67 to 220 K/ps, with its pressure corrected to DFT's, to 45% of their starting temperature, and then to 300 K in a few ps. VASP, in r²SCAN+rVV10 without spin, then relaxed each glass's atoms and volume at 0 K. Springs kept the hot anions from pairing. So fast a quench leaves more disorder than a real glass has, and the composition may really crystallise or unmix.", "cell": "Number 1 of 6. One cell's values scatter about the glass's.", "atoms_in_the_cell": {"Ga": 7, "In": 31, "O": 60, "Zn": 3}, "structure": {"method": "A learned potential's quench, last relaxed in r²SCAN+rVV10 by our DFT code.", "cubic_cell_side_angstrom": 10.944, "positions_angstrom": {"Ga": [[6.68, 9.21, 5.43], [0.96, 5.16, 4.1], [6.43, 4.45, 9.6], [8.62, 9.34, 3.14], [5.76, 10.18, 1.89], [8.71, 2.66, 10.86], [3.88, 10.5, 4.31]], "In": [[2.26, 2.13, 3.86], [7.54, 3.65, 6.39], [8.42, 4.39, 2.92], [9.59, 8.88, 7.84], [5.12, 4.11, 4.13], [5.51, 2.65, 1.2], [1.69, 0.25, 6.55], [8.74, 10.03, 10.93], [0.51, 9.68, 4.21], [1.63, 9.41, 9.53], [4.72, 2.28, 6.92], [9.8, 4.87, 8.3], [3.3, 3.53, 9.99], [10.19, 2.17, 5.67], [4.96, 10.9, 9.81], [6.09, 7.17, 2.72], [8.66, 6.73, 0.06], [0.95, 7.28, 6.92], [4.09, 9.27, 7.09], [3.22, 8.62, 1.75], [0.54, 4.06, 1.03], [3.92, 6.44, 5.82], [2.3, 1.11, 0.98], [10.93, 7.21, 2.13], [8.89, 6.62, 5.02], [1.87, 3.84, 6.9], [7.61, 0.46, 8.08], [0.05, 1.43, 9.42], [4.09, 6.97, 10.08], [6.61, 7.83, 8.32], [7.22, 1.43, 4.04]], "O": [[9.64, 6.89, 6.95], [1.06, 3.53, 4.97], [9.46, 1.05, 0.44], [3.0, 7.42, 7.48], [9.7, 8.38, 0.9], [2.39, 8.03, 10.8], [9.93, 8.15, 3.91], [8.29, 1.6, 6.49], [4.65, 6.11, 3.86], [0.61, 0.79, 4.8], [3.32, 1.35, 5.5], [4.38, 10.02, 0.66], [1.59, 5.38, 2.37], [9.67, 3.01, 9.32], [7.33, 9.25, 1.7], [7.68, 6.13, 1.82], [10.69, 5.94, 0.33], [1.74, 6.29, 5.28], [8.17, 5.33, 9.51], [8.27, 8.22, 9.52], [7.62, 9.38, 7.1], [9.58, 4.11, 6.4], [3.14, 2.82, 8.13], [1.41, 2.77, 10.58], [3.74, 3.4, 2.62], [10.15, 5.55, 3.57], [4.8, 9.14, 3.16], [9.08, 2.41, 3.82], [6.21, 3.61, 7.94], [1.08, 0.03, 10.66], [2.91, 0.31, 2.88], [3.84, 4.33, 5.93], [6.6, 3.44, 2.77], [5.48, 0.65, 7.94], [4.05, 1.66, 10.88], [4.9, 8.85, 9.07], [2.77, 10.52, 8.22], [0.34, 7.95, 8.9], [7.45, 5.08, 4.81], [4.97, 4.36, 0.0], [0.24, 9.34, 6.45], [0.62, 1.92, 7.38], [6.97, 2.89, 10.61], [2.62, 5.42, 10.57], [9.47, 3.62, 1.3], [5.23, 10.35, 5.58], [7.72, 10.42, 4.39], [5.67, 6.15, 9.09], [6.01, 2.58, 5.29], [7.36, 7.92, 4.23], [0.9, 5.3, 8.08], [1.5, 8.44, 2.79], [5.57, 7.77, 6.39], [9.63, 10.74, 8.87], [2.62, 9.59, 5.32], [10.04, 10.49, 2.79], [5.98, 0.94, 2.4], [7.05, 10.91, 10.06], [4.5, 6.96, 1.28], [0.95, 2.26, 2.21]], "Zn": [[1.1, 6.45, 9.96], [10.09, 1.39, 2.34], [3.51, 5.26, 1.7]]}}, "density": {"method": "The volume that VASP's r²SCAN+rVV10 gave after the learned potential's quench.", "known_error": "It was 4% from the measured density (root mean square) in 45 oxide glasses and dense films.", "g_per_cm3": 6.59}, "thermal_conductivity": {"method": "Calculated by the harmonic theory of Allen and Feldman, in r²SCAN+rVV10 without spin, by our plane-wave PAW DFT code. That relaxed the cell's atoms again at its volume, to 0.003 eV/Å, and found its force constants by perturbation theory, at 500 eV and Γ. They were interpolated to 4×4×4 wavevectors, with the long-ranged forces of the Born charges. A mode's diffusivity sums its couplings to the others by the heat flux, and we gave that sum's delta function a Gaussian's standard deviation of 0.97 meV, which is four spacings of the lower half of the modes. The modes have Bose–Einstein statistics, and the structure is frozen at every temperature. Anharmonicity, the long free paths of sound waves, any electrons' heat and a film's interfaces are left out.", "known_error": "It usually reads low, and it failed its check on films. For about 55 bulk oxide glasses at room temperature, it gave a median 0.8 of the measured value, and 0.65 to 1.1 for eight in ten. About a quarter of those were measured as diffusivities, which we multiplied by our own heat capacities. For 19 oxide and nitride films the median was 0.8 too, but that range was 0.5 to 1.6, and it predicted the changes between one laboratory's films no better than assuming none. In–Zn and In–Ga–Zn oxides read 0.45 to 0.75, and no oxide of Hf or Zr could be checked. Other temperatures are nearly unchecked, and the cold values can be much lower still, as Si₃N₄'s was at 100 K.", "at_300_k_w_per_m_k": 0.79, "along_x_y_and_z_at_300_k_w_per_m_k": [0.795, 0.807, 0.768], "by_temperature_w_per_m_k": {"100 K": 0.46, "150 K": 0.596, "200 K": 0.687, "250 K": 0.748, "300 K": 0.79, "400 K": 0.84, "500 K": 0.867, "600 K": 0.883}}, "dielectric_response": {"method": "Perturbation theory in r²SCAN+rVV10 by our DFT code, on a shifted 2×2×2 mesh, with the ions' part from the harmonic modes at Γ. One soft mode can dominate that part in a cell.", "known_error": "These weren't themselves checked against measurements. In 356 oxide cells both constants were a median 2% above those of a method in VASP, whose static constant erred by about 25% against measured oxides. That one was 1.6 to 1.8 times too high for five of nine films with much La or Zr, and only 0.4 to 0.6 of the four highest measured constants, those of Nb₂O₅, SrTa₂O₆, LaLuO₃ and a bismuth borate.", "electronic_dielectric_constant": 4.39, "static_dielectric_constant": 16.3, "mean_born_charges_e": {"Ga": 2.95, "In": 3.24, "O": -2.13, "Zn": 2.27}}, "notes_on_the_results": {"remarks": ["1 of the 6 melts showed Bragg peaks at first, and ended amorphous only when cooled again, faster."]}, "run_times": ["r²SCAN+rVV10 relaxation, perturbation theory with a field and Allen–Feldman sums in our DFT code (101 atoms): 637 s on 16 vCPUs (AMD EPYC)."]}